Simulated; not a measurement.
{"formula": "SmCoGa5", "space_group": "P4/mmm", "property": "relaxed structure and formation energy", "method": {"name": "r²SCAN", "program": "our DFT code", "known_error": "On compounds of trivalent lanthanides with 4f in the core in our tests, it missed measured volumes by 1.5% and five formation enthalpies by 0.1 eV per atom on average. Its competing phases and elements may have used one too. Put on one zero, their energies agreed within 0.13 meV per atom in nine of ten, but about one magnetic run in fifty ended in another state."}, "notes": ["A learned potential took the relaxation's first steps, and DFT finished it. No distortion of lower symmetry was looked for, except any that an order of spins or orbitals brings, so the crystal may be unstable against one.", "The hull is built from a list of measured and predicted phases of these elements, in the same method. Most of those were relaxed by a learned potential and then loosely by DFT, which in a few left the potential's cell as it was.", "The states at the Fermi level are averaged over about 0.1 eV.", "A label such as Ga1 counts that element's sites, in the structure's order.", "Our list of phases has no other structure of this formula, so none was compared.", "Sm is calculated as trivalent, with its 4f electrons held in the core, so their moment and levels are left out. Its PAW file is pslibrary's, regenerated with an added f projector that was set by agreement with VASP.", "Holding 4f in the core leaves false steps in formation energy from one lanthanide to the next. The energy above the hull mostly cancels these steps. r²SCAN puts the magnetic metals Cr, Fe and Co too low in energy beside many of their compounds, so one that has been made can seem unstable, most of all where that element is among its competing phases. In our tests, the formation energies of CoSb, Co₂P, Zr₂Co, HfCo₂, FeGe, FeSi and Cr₃Si lay about 0.1 to 0.2 eV per atom above measured ones, but those of Pt's alloys with Cr or Fe (CrPt₃, FePt, FePt₃ and Fe₃Pt) lay about as far below. A frozen 4f shell overstates the lanthanides' contraction. In our r²SCAN tests against measured cells, insulators' volumes were typically 2% too large with Pr or Nd and 1 to 2% too small with Dy to Tm, against 0.5% too large with Y, La or Lu."], "values": {"formation_energy_eV_per_atom": -0.45, "energy_above_hull_meV_per_atom": 8, "band_gap_eV": 0.0, "states_at_fermi_level_per_eV_per_atom": 0.26, "unenhanced_sommerfeld_coefficient_mJ_per_K2_per_mol_of_atoms": 0.61, "density_g_per_cm3": 7.62, "volume_Å3_per_atom": 17.37, "magnetic_order_without_4f_moments": "none", "dimensions_of_bonding": 3, "is_polar": false, "nearest_neighbours_Å": {"Co–Ga": 2.46, "Sm–Ga": 2.98}, "neighbours": {"Sm": "12 Ga (4 at 2.98 and 8 at 3.01 Å)", "Co": "8 Ga at 2.46 Å [cube]", "Ga1": "4 Sm at 2.98 Å and 8 Ga at 3.01 Å [cuboctahedron]", "Ga2": "2 Co at 2.46 Å, 7 Ga (1 at 2.53, 4 at 2.98 and 2 at 3.01 Å) and 2 Sm at 3.01 Å"}, "shortest_distances_of_other_pairs_Å": {"Sm–Co": 3.42}, "lowest_mixture_of_other_formulas": [{"formula": "Sm4Co3Ga16", "space_group": "P4/mmm", "share_of_atoms": 0.548, "formation_energy_eV_per_atom": -0.521, "structure_is_from": "the Materials Project"}, {"formula": "CoGa3", "space_group": "P4_2/mnm", "share_of_atoms": 0.286, "formation_energy_eV_per_atom": -0.187, "structure_is_from": "the Materials Project"}, {"formula": "Sm2Ga5", "space_group": "C2/m", "share_of_atoms": 0.167, "formation_energy_eV_per_atom": -0.718, "structure_is_by_analogy": true}], "energy_above_that_mixture_meV_per_atom": 8}, "structure": {"cell": {"a": 4.216, "c": 6.839}, "sites": [["Sm", "1a", 0, 0, 0], ["Co", "1b", 0, 0, 0.5], ["Ga", "1c", 0.5, 0.5, 0], ["Ga", "4i", 0, 0.5, 0.3147]], "relaxed_in": "r²SCAN", "before_relaxation": {"source": "a calculated one from the Materials Project", "space_group": "P4/mmm", "cell": {"a": 4.21, "c": 6.856}, "sites": [["Sm", "1a", 0, 0, 0], ["Co", "1b", 0, 0, 0.5], ["Ga", "1c", 0.5, 0.5, 0], ["Ga", "4i", 0, 0.5, 0.3149]]}}, "notes_on_the_results": {"notes": ["The formation energy is relative to rhombohedral Sm, ferromagnetic fcc Co (lower in r²SCAN than its usual form) and α-Ga.", "The relaxed crystal is itself among the listed phases, one from the Materials Project, and the Materials Project or the COD lists a sample in its space group.", "No lower state came from starting with parallel or opposed spins."]}, "run_times": {"relaxation_and_ground_state": ["The learned potential PET-OMat, first guess at the structure, which DFT may not use (7 atoms): 9 s on 4 vCPUs (AMD EPYC).", "Our DFT code, r²SCAN single point, 9 runs: from 8 s (7 atoms, 294 k-points, light settings) to 25 s (14 atoms, 144 k-points, spin-polarised, light settings) on 4 vCPUs (AMD EPYC), summing to 2.2 min.", "Our DFT code, r²SCAN single point (14 atoms, 144 k-points, spin-polarised, light settings): 12 s on 16 vCPUs (AMD EPYC).", "Our DFT code, r²SCAN relaxation (7 atoms, 294 k-points, 5 steps): 16 s on 4 vCPUs (AMD EPYC).", "Our DFT code, r²SCAN relaxation (7 atoms, 720 k-points, 4 steps): 11 s on 16 vCPUs (AMD EPYC).", "Our DFT code, r²SCAN single point with band energies (7 atoms, 384 k-points, bands at 186 k-points): 17 s on 4 vCPUs (AMD EPYC).", "Together these used 18 vCPU-minutes."]}}